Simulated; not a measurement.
{"formula": "Na2CaRuCl8", "space_group": "P2/m", "property": "refractive index and optical absorption", "method": {"name": "r²SCAN+rVV10 by independent particles, moved to HSE06's gap, without excitons, local fields, phonons or spin–orbit coupling", "program": "dft", "known_error": "We have no test on magnets, and in our tests on 54 other crystals with direct gaps over 1.2 eV, it missed the refractive index measured below the gap by 3% on average."}, "notes": ["The onsets share the error of HSE06's gap. In our one test on a magnet of a 4d or 5d metal HSE06's gap was about 2 eV wider than the measured one, and in 44 magnetic insulators of 3d metals it missed by 0.7 eV on average.", "The remaining notes are on the crystal's structure and ground state.", "Without a U, the gap in r²SCAN+rVV10 of a compound with moments on an open d shell can be several times too narrow.", "r²SCAN+rVV10 can choose the wrong magnetic order, or give one to a crystal that really has none."], "caution": "Some of these results are doubtful; see the notes after them.", "values": {"refractive_index_at_long_wavelengths": 1.92, "electronic_permittivity": 3.68, "refractive_index_at_589_nm": 2.33, "refractive_index_at_589_nm_by_polarisation": {"along b": 2.03, "at 15° from c": 2.08, "at 16° from a": 2.84}, "birefringence_at_long_wavelengths": 0.102, "birefringence_at_589_nm": 0.808, "abbe_number": null, "onset_of_direct_absorption_at_1_per_μm_eV": 2.05, "onset_above_band_gap_eV": 0.02, "onset_of_direct_absorption_at_10_per_μm_eV": 2.1, "direct_absorption_at_589_nm_per_μm": 10, "efficiency_of_an_ideal_solar_cell_0.5_μm_thick_by_direct_absorption_percent": 16.2}, "structure": {"cell": {"a": 6.002, "b": 7.898, "c": 6.285, "beta": 90.84}, "sites": [["Na", "2i", 0, 0.2496, 0], ["Ca", "1g", 0.5, 0, 0.5], ["Ru", "1h", 0.5, 0.5, 0.5], ["Cl", "2m", 0.2367, 0, 0.1666], ["Cl", "2n", 0.2849, 0.5, 0.1929], ["Cl", "4o", 0.2715, 0.2878, 0.6443]], "relaxed_in": "r²SCAN+rVV10", "starting_structure": "a calculated one from the Alexandria database"}, "ground_state": {"method": "r²SCAN+rVV10", "program": "dft", "energy_above_hull_meV_per_atom": 64, "magnetic_order": "antiferromagnetic"}, "notes_on_the_results": {"notes": ["Every transition is moved up by 1.34 eV, which makes the least direct gap 2.03 eV, as in HSE06. That is also its band gap.", "The transition across r²SCAN+rVV10's least direct gap is forbidden or nearly so: its Kane energy 2|p|²/m is under 0.01 eV. No transition at that point up to 3.0 eV higher has a mean Kane energy of 1 eV. But absorption is strong just above that gap, so the transition across the least direct gap doesn't describe the edge.", "Some polarisation reaches 1 per μm at 2.04 eV, but from 2.25 to 2.44 eV none does, and only at 2.51 eV do they all. The first polarisation lies nearly perpendicular to the bc plane and the last nearly perpendicular to the bc plane, 6° apart. In between, the strongest absorption falls back to 0.00 per μm, at 2.34 eV.", "Up to 9 eV, the mean ε₂, smoothed by 0.1 eV, has 6 peaks, of which the lowest in energy and the most prominent are 0.92 at 2.1 eV, 2.4 at 3.0 eV, 2.4 at 5.6 eV and 4.2 at 7.0 eV.", "Light of 589 nm lies above the direct gap, so the index there is the real part of a complex one, which we haven't tested and which can change fast with the wavelength. The mean index rises by 0.1595 from 656 to 486 nm, for an Abbe number of 8.0, which doesn't count, since the crystal absorbs at or near those wavelengths.", "The mean indices, the absorption, its onsets and the efficiency are from n and k averaged over the three principal polarisations, whose permittivities are the eigenvalues of the complex tensor. The electronic permittivity is the mean of those eigenvalues in the static limit, and so needn't be the mean index squared. At 589 nm the three polarisations have indices of 2.03, 2.09 and 2.85, and coefficients 4πk/λ of 0.34, 0.48 and 29 per μm. The onsets that are given for single polarisations are for linear ones, which needn't be these. Where the polarisations differ much, a real film or powder can be far from their mean, depending on its grains' size and orientation.", "Sunlight (AM1.5G) offers 14.0 mA/cm² above the band gap of 2.03 eV, of which a film 500 nm thick on a mirror, with no reflection at its front, absorbs 10.2. With only the radiative loss of a perfect absorber with that gap, a film's efficiency would be 16.2%. That is as uncertain as the absorption near the edge.", "The shift exceeds the gap that it corrects, so the strength of the absorption near the edge is uncertain. Where that absorption is strong, the index is uncertain too, even at long wavelengths. In a magnet one shift for all transitions is crude, and those within an ion's own shell, which colour many such crystals, are missing.", "The remaining notes are on the crystal's structure and ground state.", "The ground state leaves out spin–orbit coupling, which is strong on Ru, and can change or remove the moments, and with them the order and any gap."]}, "run_times": {"this_property": ["HSE06 single point with band energies (24 atoms, 12 k-points, bands at 7 k-points, spin-polarised): 81 s on 16 vCPUs (Intel Xeon).", "r²SCAN+rVV10 single point with independent-particle optics (24 atoms, 72 k-points, 36-point k-mesh for the optics, 229 bands, k·p interpolation between the k-points, spin-polarised): 2.2 min on 16 vCPUs (Intel Xeon).", "r²SCAN+rVV10 single point with independent-particle optics (24 atoms, 72 k-points, 1 k-point for the optics, 56 empty bands, spin-polarised): 75 s on 16 vCPUs (Intel Xeon).", "Together these used 77 vCPU-minutes."]}}